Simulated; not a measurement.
{"formula": "KUAu2Sb2", "space_group": "P-3m1", "property": "electric field gradients and quadrupole couplings", "method": {"name": "r²SCAN+rVV10", "program": "dft", "known_error": "These runs use the DFT code's usual PAW data, as the ground state did."}, "notes": ["The gradients are for atoms at rest. Vzz is the tensor's principal value of largest size. A coupling is the size of eQVzz/h, for the isotope's tabulated quadrupole moment Q (Stone, IAEA, INDC(NDS)-0833, 2021).", "Spin–orbit coupling is left out, which can move the gradients at and beside U, Au and Sb. In our tests it moved some heavy elements' by next to nothing, and Bi's in Bi₂Se₃ by over half.", "The gradients are those of the magnetic state, whose order, uneven filling of the orbitals or slight distortion can give a site a gradient or an asymmetry that the structure's symmetry forbids. Where it makes a site's atoms differ, the largest is given. An NQR line leaves out the hyperfine field of that order, which would split it.", "The remaining notes are on the crystal's structure and ground state.", "A partly filled 5f shell has several states in r²SCAN, and a calculation can end in one that is up to 0.1 eV per atom above the lowest, with another gap and another ranking of the magnetic orders. In our tests, r²SCAN's volumes for metals with moments on uranium ran from 4% too small to 7% too large.", "DFT can miss strong correlation in the 5f bands of uranium, so the real states at the Fermi level may be quite different.", "r²SCAN+rVV10 can give a metal moments that are too large, or that the real one lacks, and can choose the wrong order."], "caution": "Some of these results are doubtful; see the notes after them.", "values": {"sites": {"K": {"Vzz_1e21_V_per_m2": -0.25, "asymmetry": 0.07, "isotope": "39K", "quadrupole_coupling_size_MHz": 0.364, "highest_NQR_line_MHz": 0.182}, "U": {"Vzz_1e21_V_per_m2": null}, "Au": {"Vzz_1e21_V_per_m2": 32.4, "asymmetry": 0.0, "Vzz_axis": "along c", "isotope": "197Au", "quadrupole_coupling_size_MHz": 428, "highest_NQR_line_MHz": 214}, "Sb": {"Vzz_1e21_V_per_m2": -21.5, "asymmetry": 0.0, "isotope": "121Sb", "quadrupole_coupling_size_MHz": 282, "highest_NQR_line_MHz": 84.5}}}, "structure": {"cell": {"a": 4.629, "c": 9.076}, "sites": [["K", "1a", 0, 0, 0], ["U", "1b", 0, 0, 0.5], ["Au", "2d", "1/3", "2/3", 0.3188], ["Sb", "2d", "1/3", "2/3", 0.7346]], "relaxed_in": "r²SCAN+rVV10", "starting_structure": "a calculated one from the Alexandria database"}, "ground_state": {"method": "r²SCAN+rVV10", "program": "dft", "energy_above_hull_meV_per_atom": 0, "magnetic_order": "antiferromagnetic"}, "notes_on_the_results": {"notes": ["In 10²¹ V/m², Vzz comes out as +9.4 (asymmetry 0.02) at U. That isn't given as a value, since the f shell may be partly filled, and this calculation can't be relied on for which of its orbitals are filled.", "By Löwdin's projections in the DFT code, Au's d orbitals hold 9.62 electrons, and dxy + dx²−y² − (dxz + dyz)/2 − dz² is −0.09, with z along the axis of Vzz. These counts move charge from anions to cations, so they compare only between sites with like neighbours, and to about 0.03 electron. A positive imbalance makes Vzz more positive, but uneven p orbitals, which aren't counted, often outweigh it.", "The gradient at Au is less sure than the known error says. Those of linear gold(I) were 11 to 38% too small, and those of square-planar gold(III) up to 1.9 mm/s off, most of all where the measured one is near zero.", "At K and Sb, a coarser mesh of k-points may change the gradient by up to a quarter, or by 0.04 × 10²¹ V/m² where it is small.", "The remaining notes are on the crystal's structure and ground state.", "The ground state's moments on uranium are the spins alone, without the orbital moments that spin–orbit coupling brings. The real moments on uranium, and their order, may be quite different, and in many such metals they vanish.", "In its magnetic order, a distortion strains the crystal by up to 0.2%, which is averaged out in the structure that is given.", "Spin–orbit coupling takes the ground state's density of states at the Fermi level from 0.19 to 0.25 per eV per atom."]}, "run_times": {"this_property": ["r²SCAN+rVV10 single point with electric field gradients (12 atoms, 560 k-points, spin-polarised): 6.4 min on 16 vCPUs (Intel Xeon).", "r²SCAN+rVV10 single point with electric field gradients on a coarser k-mesh as a check (12 atoms, 252 k-points, spin-polarised): 2.2 min on 16 vCPUs (Intel Xeon).", "r²SCAN+rVV10 single point (12 atoms, 252 k-points, spin-polarised): 3.0 min on 16 vCPUs (Intel Xeon).", "Together these used 3.1 vCPU-hours."]}}